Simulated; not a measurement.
{"material": "amorphous SiO₂/largely crystalline HfO₂ with an oxide layer of 75% Zr and 25% Ca", "family": "dipole layers between amorphous silica and largely crystalline hafnia", "design": {"dopant": "Zr", "codopant": "Ca", "share": 25}, "added_cations_1e14_per_cm2": {"Ca": 1.81, "Zr": 5.44}, "method": "Learned potentials made this structure. NEP89 quenched the two films, and PET-MAD relaxed them, and then, with every mass set to 25 u, melted the middle of the stack at 5000 K, held it at 3200 K for 4.5 ps, cooled it to 1400 K in 9 ps and then to 100 K, and relaxed it. r²SCAN at 500 eV (PAW, Γ point, dipole correction) then relaxed it for up to 12 steps, towards 0.12 eV/Å. Atoms tagged 0 stayed where the potentials put them, and those tagged 2 moved as one body. The undoped stacks' and crystalline oxides' values were calculated beforehand in the DFT code, with the same PAW files. A threshold shift is the vacuum step of a blank, which is the same stack with a layer of HfO₂, less this stack's.", "check_against_measurements": "This method missed its check: for six elements, differences between mean shifts were 0.32 V off, where 0.25 was allowed and predicting no change gives 0.44. That supports a large change's direction, and not its size. The other quantities are unchecked. No measured shift was compared for Ca. No measured shift was compared for Zr.", "limits": "There is no silicon channel, gate metal or fixed charge, and the layer was put at the interface by hand. The potentials have no explicit long-range electrostatics. PET-MAD's energies favour large dipoles more than r²SCAN's do, so it probably exaggerates differences between layers. The slab's free faces can set its gap. The melt's height is fixed by an assumed volume for each oxide, which the added thickness mostly repeats.", "note": "This is one small glass. Its step scatters from glass to glass by 0.6 to 1.2 V, depending on the layer, so only the mean of many is a prediction. A state's shares are as the DFT code divides it among the atoms, and another division would give other shares.", "zero_of_the_shifts": "The blank only adds HfO₂ to HfO₂, which should shift nothing, yet its vacuum step lies 0.26 ± 0.05 V from that of the stack with no layer, for an unknown cause. So the zero of these shifts is unsure by about that much, and those from the blank were mostly more negative than the measured ones.", "threshold_shift_of_all_cells_V": {"mean": -0.308, "standard_error": 0.065, "cells": 126, "mean_from_the_stack_with_no_layer": -0.053}, "r2SCAN": {"vacuum_step_hafnia_less_silica_eV": -0.744, "slab_gap_eV": 3.845, "highest_filled_state_shares": {"O": 0.96, "Si": 0.0, "Hf": 0.04, "Zr": 0.0, "Ca": 0.0}, "lowest_empty_state_shares": {"O": 0.41, "Si": 0.0, "Hf": 0.46, "Zr": 0.12, "Ca": 0.0}, "threshold_shift_V": -0.882, "largest_force_left_eV_per_angstrom": 0.109, "dopants": {"Ca": {"effective_coordination_number": 4.26, "oxygen_bond_angstrom": 2.314, "share_of_its_oxygens_on_Si": 0.75, "share_of_its_oxygens_on_Hf": 0.25}, "Zr": {"effective_coordination_number": 5.16, "oxygen_bond_angstrom": 2.069, "share_of_its_oxygens_on_Si": 0.37, "share_of_its_oxygens_on_Hf": 0.67}}, "Si_O_Si_bridges": 40, "oxygens_on_one_Si": 16, "O_O_bonds": 0}, "structure_from_the_learned_potentials": {"cell_angstrom": [10.5, 10.5, 29.0], "elements": "O Si O O O O O O O O O O O Si Si Si O O Si Si O O O O Si Si O Si Si O Si O Si O O O O Si O Si Si O O O Si O O O O O Si O O O O O O O Si O Si O Si O O Si Si Si Si O O O O Hf O O O Hf O O O Hf O O Hf O O Hf Hf O O Hf O O O O Hf O O O O Hf Hf O Hf O Hf Hf O Hf O O O Hf O O Hf O O Hf O O O Hf Hf O Hf O O O O Hf Hf O O Hf O O O O O Hf O O Zr O O Zr O O Zr Zr O O O O O O O Ca Ca Zr O O Zr O", "tags": "1001100011101111001100100000111001101100011111010110100111100001110011001211212221112211222111111221212222212112122211212211211122122112211122211111111111111111111111", "positions_angstrom": [[6.134, 6.533, 13.932], [8.002, 7.991, 6.038], [7.133, 3.147, 7.409], [7.749, 6.63, 9.526], [2.275, 5.693, 10.847], [8.863, 3.274, 5.501], [6.727, 7.056, 5.651], [1.797, 2.548, 8.488], [2.48, 10.111, 12.868], [3.514, 1.37, 15.222], [4.974, 5.927, 10.071], [3.029, 1.208, 6.574], [0.038, 1.487, 13.286], [6.172, 7.212, 15.398], [0.793, 5.053, 11.083], [2.194, 4.248, 15.746], [7.755, 9.486, 5.376], [6.931, 1.698, 5.152], [4.087, 3.2, 11.814], [6.087, 0.679, 11.794], [6.109, 5.636, 7.784], [7.339, 0.576, 7.512], [0.386, 4.043, 9.891], [2.779, 5.827, 8.39], [5.842, 5.8, 6.197], [6.678, 1.872, 8.279], [9.803, 2.257, 7.957], [6.895, 0.259, 5.954], [4.672, 9.299, 9.627], [4.653, 6.87, 15.907], [6.724, 10.209, 14.614], [10.271, 7.116, 8.169], [10.006, 3.238, 6.638], [1.038, 8.452, 11.613], [2.79, 2.384, 12.288], [5.298, 10.439, 5.956], [4.34, 4.478, 12.789], [8.415, 2.225, 10.936], [10.113, 4.796, 7.084], [2.876, 5.554, 6.79], [8.895, 7.682, 8.828], [7.302, 2.282, 9.722], [8.547, 3.421, 12.014], [5.555, 10.408, 10.462], [10.107, 7.771, 11.329], [0.616, 4.48, 12.547], [8.03, 8.326, 7.623], [3.824, 3.722, 10.259], [1.516, 6.285, 6.205], [6.037, 10.225, 13.117], [2.613, 8.748, 12.021], [4.183, 9.732, 8.122], [7.745, 0.909, 11.712], [0.881, 2.665, 5.989], [4.234, 6.1, 6.066], [9.43, 8.596, 10.055], [6.279, 0.969, 15.453], [3.442, 8.899, 10.599], [3.479, 5.274, 9.83], [3.01, 3.944, 6.596], [10.464, 6.344, 6.745], [6.355, 4.455, 5.382], [4.367, 0.51, 7.159], [8.977, 5.018, 14.628], [9.918, 1.742, 10.374], [6.141, 6.577, 9.126], [2.219, 2.569, 6.908], [7.271, 3.165, 5.796], [0.291, 2.586, 9.225], [5.692, 8.121, 9.191], [9.401, 7.14, 5.739], [5.075, 1.674, 8.062], [4.422, 10.235, 17.706], [9.196, 10.055, 23.42], [0.573, 4.591, 19.782], [5.681, 7.774, 18.235], [5.695, 8.592, 22.027], [9.106, 5.52, 19.781], [2.195, 0.814, 21.84], [2.196, 3.34, 22.028], [7.446, 0.849, 23.796], [8.069, 4.656, 16.386], [1.451, 4.195, 17.183], [6.182, 4.923, 18.177], [7.444, 7.473, 22.316], [3.944, 6.099, 23.788], [7.33, 4.702, 20.329], [2.681, 0.244, 16.646], [2.196, 10.057, 23.421], [3.947, 8.907, 23.848], [9.194, 0.809, 21.837], [5.29, 0.409, 19.48], [1.953, 1.572, 18.148], [3.769, 3.921, 15.895], [1.973, 9.422, 18.204], [9.2, 2.619, 15.658], [5.861, 3.41, 19.573], [3.946, 0.849, 23.791], [2.196, 8.59, 22.029], [7.563, 7.257, 20.008], [5.696, 6.066, 21.835], [2.374, 5.75, 19.778], [3.945, 2.224, 22.321], [9.195, 3.335, 22.032], [5.696, 4.808, 23.417], [7.442, 3.659, 23.846], [3.944, 7.475, 22.318], [8.917, 0.598, 19.719], [7.444, 8.907, 23.843], [0.369, 3.067, 18.425], [0.062, 9.79, 19.823], [0.447, 3.656, 23.846], [7.358, 1.95, 20.182], [5.696, 10.058, 23.42], [9.197, 8.586, 22.028], [0.443, 6.097, 23.796], [7.697, 8.167, 18.089], [3.874, 7.194, 20.161], [9.199, 6.059, 21.836], [0.392, 8.193, 18.531], [2.19, 6.063, 21.838], [3.946, 3.658, 23.846], [9.301, 6.856, 18.222], [2.025, 1.347, 13.75], [0.445, 7.47, 22.322], [10.169, 6.22, 10.925], [5.694, 6.262, 19.655], [3.295, 7.549, 12.865], [0.446, 8.906, 23.848], [7.445, 6.1, 23.788], [7.29, 9.944, 19.184], [2.195, 4.807, 23.419], [7.444, 2.222, 22.322], [0.36, 1.911, 20.205], [4.155, 4.72, 19.757], [0.446, 2.221, 22.32], [5.695, 3.341, 22.026], [6.567, 3.787, 15.601], [5.657, 2.089, 18.048], [3.72, 10.008, 20.169], [5.698, 0.815, 21.839], [9.196, 4.806, 23.42], [0.443, 0.847, 23.792], [0.502, 7.139, 20.217], [3.725, 8.126, 17.494], [9.504, 1.463, 18.024], [0.888, 0.409, 15.616], [5.198, 2.507, 16.132], [2.102, 6.893, 18.119], [1.392, 3.166, 14.786], [9.504, 0.68, 16.092], [3.913, 6.055, 13.983], [7.395, 6.717, 16.378], [6.371, 8.836, 15.417], [9.093, 4.164, 18.13], [8.37, 10.287, 14.589], [5.345, 2.115, 11.914], [2.213, 5.66, 14.941], [9.109, 7.933, 12.562], [9.463, 10.185, 12.614], [8.027, 5.9, 12.76], [9.997, 3.395, 13.816], [9.3, 9.309, 17.407], [2.995, 8.933, 15.909], [1.92, 0.337, 19.791], [4.306, 2.083, 20.2]]}, "structure_after_r2SCAN": {"cell_angstrom": [10.5, 10.5, 29.0], "elements": "O Si O O O O O O O O O O O Si Si Si O O Si Si O O O O Si Si O Si Si O Si O Si O O O O Si O Si Si O O O Si O O O O O Si O O O O O O O Si O Si O Si O O Si Si Si Si O O O O Hf O O O Hf O O O Hf O O Hf O O Hf Hf O O Hf O O O O Hf O O O O Hf Hf O Hf O Hf Hf O Hf O O O Hf O O Hf O O Hf O O O Hf Hf O Hf O O O O Hf Hf O O Hf O O O O O Hf O O Zr O O Zr O O Zr Zr O O O O O O O Ca Ca Zr O O Zr O", "tags": "1001100011101111001100100000111001101100011111010110100111100001110011001211212221112211222111111221212222212112122211212211211122122112211122211111111111111111111111", "positions_angstrom": [[6.125, 6.452, 13.653], [8.002, 7.991, 6.038], [7.133, 3.147, 7.409], [7.767, 6.616, 9.529], [2.332, 5.577, 10.839], [8.863, 3.274, 5.501], [6.727, 7.056, 5.651], [1.797, 2.548, 8.488], [2.545, 10.083, 12.707], [3.555, 1.252, 14.942], [4.988, 5.94, 10.072], [3.029, 1.208, 6.574], [0.042, 1.432, 13.084], [6.192, 7.055, 15.138], [0.824, 5.004, 11.052], [2.256, 4.144, 15.604], [7.755, 9.486, 5.376], [6.931, 1.698, 5.152], [4.099, 3.119, 11.643], [6.096, 0.6, 11.705], [6.109, 5.636, 7.784], [7.339, 0.576, 7.512], [0.365, 3.973, 9.904], [2.779, 5.827, 8.39], [5.842, 5.8, 6.197], [6.678, 1.872, 8.279], [9.803, 2.257, 7.957], [6.895, 0.259, 5.954], [4.707, 9.247, 9.575], [4.696, 6.687, 15.681], [6.776, 10.033, 14.416], [10.271, 7.116, 8.169], [10.006, 3.238, 6.638], [1.07, 8.434, 11.505], [2.742, 2.361, 12.035], [5.298, 10.439, 5.956], [4.356, 4.372, 12.624], [8.425, 2.176, 10.891], [10.113, 4.796, 7.084], [2.876, 5.554, 6.79], [8.895, 7.682, 8.828], [7.304, 2.291, 9.706], [8.571, 3.381, 11.937], [5.608, 10.362, 10.351], [10.158, 7.699, 11.273], [0.609, 4.514, 12.529], [8.03, 8.326, 7.623], [3.927, 3.677, 10.088], [1.516, 6.285, 6.205], [6.017, 10.071, 12.958], [2.648, 8.682, 11.936], [4.183, 9.732, 8.122], [7.745, 0.862, 11.648], [0.881, 2.665, 5.989], [4.234, 6.1, 6.066], [9.428, 8.596, 10.054], [6.385, 0.79, 15.277], [3.495, 8.799, 10.528], [3.525, 5.24, 9.79], [3.01, 3.944, 6.596], [10.464, 6.344, 6.745], [6.355, 4.455, 5.382], [4.367, 0.51, 7.159], [8.941, 4.901, 14.483], [9.914, 1.644, 10.325], [6.16, 6.56, 9.124], [2.219, 2.569, 6.908], [7.271, 3.165, 5.796], [0.297, 2.537, 9.219], [5.727, 8.098, 9.096], [9.401, 7.14, 5.739], [5.075, 1.674, 8.062], [4.459, 10.025, 17.35], [9.216, 9.763, 23.052], [0.576, 4.316, 19.524], [5.713, 7.557, 17.946], [5.716, 8.299, 21.658], [9.133, 5.278, 19.433], [2.216, 0.522, 21.472], [2.217, 3.047, 21.66], [7.467, 0.556, 23.427], [7.948, 4.429, 16.197], [1.688, 4.063, 17.133], [6.339, 4.646, 17.75], [7.466, 7.18, 21.948], [3.965, 5.807, 23.419], [7.336, 4.45, 19.968], [2.723, 0.017, 16.296], [2.217, 9.764, 23.053], [3.968, 8.615, 23.479], [9.214, 0.516, 21.468], [5.335, 0.144, 19.127], [1.986, 1.336, 17.81], [3.844, 3.843, 15.569], [1.994, 9.21, 17.841], [9.182, 2.441, 15.445], [5.898, 3.144, 19.234], [3.967, 0.557, 23.423], [2.217, 8.297, 21.661], [7.59, 6.988, 19.657], [5.717, 5.773, 21.466], [2.379, 5.46, 19.36], [3.966, 1.932, 21.952], [9.216, 3.042, 21.663], [5.717, 4.516, 23.048], [7.463, 3.366, 23.478], [3.965, 7.183, 21.95], [8.957, 0.326, 19.37], [7.465, 8.614, 23.475], [0.417, 2.826, 18.141], [0.104, 9.526, 19.477], [0.468, 3.364, 23.478], [7.38, 1.674, 19.826], [5.717, 9.765, 23.052], [9.218, 8.294, 21.66], [0.464, 5.805, 23.428], [7.732, 7.943, 17.736], [3.893, 6.892, 19.786], [9.22, 5.766, 21.467], [0.425, 7.949, 18.179], [2.211, 5.771, 21.469], [3.967, 3.366, 23.478], [9.328, 6.638, 17.881], [2.015, 1.32, 13.528], [0.466, 7.177, 21.953], [10.246, 6.19, 10.775], [5.728, 5.999, 19.29], [3.27, 7.462, 12.776], [0.467, 8.613, 23.479], [7.466, 5.808, 23.419], [7.319, 9.698, 18.838], [2.216, 4.515, 23.051], [7.465, 1.929, 21.953], [0.386, 1.638, 19.854], [4.219, 4.458, 19.305], [0.467, 1.928, 21.952], [5.716, 3.049, 21.657], [6.578, 3.566, 15.154], [5.697, 1.862, 17.706], [3.766, 9.704, 19.773], [5.719, 0.523, 21.471], [9.217, 4.514, 23.052], [0.464, 0.554, 23.423], [0.536, 6.863, 19.843], [3.757, 7.949, 17.234], [9.55, 1.233, 17.712], [0.922, 0.244, 15.301], [5.225, 2.346, 15.812], [2.126, 6.696, 17.773], [1.386, 3.063, 14.7], [9.534, 0.477, 15.797], [3.88, 5.915, 13.836], [7.405, 6.521, 16.087], [6.426, 8.671, 15.242], [9.161, 3.923, 17.826], [8.407, 10.092, 14.295], [5.328, 2.017, 11.824], [2.186, 5.569, 14.828], [9.176, 7.824, 12.507], [9.54, 10.122, 12.342], [8.05, 5.805, 12.616], [9.974, 3.331, 13.714], [9.328, 9.113, 17.064], [3.047, 8.711, 15.595], [1.968, 0.085, 19.431], [4.32, 1.801, 19.839]]}, "run_times": ["melt and quench of 2 cells with the learned potential PET-MAD, 64 runs (166 atoms): 1,982 to 6,646 s each on 4 vCPUs (AMD EPYC, Intel Xeon).", "r²SCAN relaxation, 126 runs (166 atoms): 110 to 870 s each on 16 vCPUs (AMD EPYC, Intel Xeon).", "HSE06 single point, 4 runs (166 atoms): 451 to 991 s each on 16 vCPUs (AMD EPYC, Intel Xeon)."]}